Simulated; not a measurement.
{"formula": "Na2TlTaO4", "space_group": "I-42m", "property": "relaxed structure and formation energy", "method": {"name": "r²SCAN", "program": "our DFT code", "known_error": "On oxides and halides in our tests, it missed measured formation enthalpies by 0.07 eV per atom and volumes by 1% on average. Its competing phases and elements may have used any of our builds. Put on one zero, their energies agreed within 0.13 meV per atom in nine of ten, but about one magnetic run in fifty ended in another state."}, "notes": ["A learned potential took the relaxation's first steps, and DFT finished it. No distortion of lower symmetry was looked for, except any that an order of spins or orbitals brings, so the crystal may be unstable against one.", "The values with spin–orbit coupling rest on a further run, with no atom moved. All the others leave it out. In our tests on six compounds, our DFT code and VASP differed by 0.01 eV per atom on average in the coupling's effect on the formation energy.", "The hull is built from a list of measured and predicted phases of these elements, in the same method. Most of those were relaxed by a learned potential and then loosely by DFT, which in a few left the potential's cell as it was.", "In our tests the cohesive energies of 22 transition metals missed by 0.4 eV per atom on average, and a compound carries its elements' errors in proportion.", "Without spin–orbit coupling, which lowers free atoms of Tl, Pb, Bi and Po, the cohesive energy is too high.", "The formation energy is relative to bcc Na, hcp Tl, bcc Ta and O₂ molecules.", "Our list of phases has no other structure of this formula, so none was compared.", "In a wide-gap oxide of Ti, V, Nb, Ta, Mo or W, the gap in r²SCAN is typically 0 to 15% below the measured edge of absorption, by our tests.", "With spin–orbit coupling a gap in r²SCAN is usually too narrow, so it needn't be nearer the real one than the gap without."], "values": {"formation_energy_eV_per_atom": -2.208, "energy_above_hull_meV_per_atom": 83, "cohesive_energy_eV_per_atom": 5.15, "band_gap_eV": 3.95, "gap_is_direct": false, "least_direct_gap_eV": 4.01, "density_g_per_cm3": 6.21, "volume_Å3_per_atom": 16.55, "magnetic_order": "none", "formation_energy_with_spin_orbit_eV_per_atom": -2.185, "band_gap_with_spin_orbit_eV": 3.72, "least_direct_gap_with_spin_orbit_eV": 3.79, "dimensions_of_bonding": 3, "is_polar": false, "nearest_neighbours_Å": {"Ta–O": 1.86, "Na–O": 2.31, "Tl–O": 2.84}, "neighbours": {"Na": "4 O at 2.31 Å [NaO₄, with angles of 98 and 137°]", "Tl": "8 O (4 at 2.84 and 4 at 3.16 Å)", "Ta": "4 O at 1.86 Å [TaO₄ tetrahedron]", "O": "1 Ta at 1.86 Å, 2 Na at 2.31 Å and 2 Tl at 2.84 and 3.16 Å"}, "shortest_distances_of_other_pairs_Å": {"Na–Tl": 3.51, "Na–Ta": 3.51, "Na–Na": 3.83, "Tl–Ta": 3.83}, "lowest_mixture_of_other_formulas": [{"formula": "Na3TaO4", "space_group": "C2/m", "share_of_atoms": 0.5, "formation_energy_eV_per_atom": -2.521, "structure_is_by_analogy": true}, {"formula": "NaTaO3", "space_group": "Pnma", "share_of_atoms": 0.312, "formation_energy_eV_per_atom": -2.898, "structure_is_from": "the Materials Project"}, {"formula": "Tl2O", "space_group": "R-3m", "share_of_atoms": 0.188, "formation_energy_eV_per_atom": -0.664, "structure_is_from": "the Materials Project"}], "energy_above_that_mixture_meV_per_atom": 83}, "structure": {"cell": {"a": 5.882, "c": 7.652}, "sites": [["Na", "4d", 0, 0.5, 0.25], ["Tl", "2a", 0, 0, 0], ["Ta", "2b", 0, 0, 0.5], ["O", "8i", 0.1832, 0.1832, 0.3611]], "relaxed_in": "r²SCAN", "before_relaxation": {"source": "a calculated one from the Alexandria database", "space_group": "I-42m", "cell": {"a": 5.917, "c": 7.991}, "sites": [["Na", "4d", 0, 0.5, 0.25], ["Tl", "2a", 0, 0, 0], ["Ta", "2b", 0, 0, 0.5], ["O", "8i", 0.1843, 0.1843, 0.366]]}}, "notes_on_the_results": {"notes": ["Through its 4 O, Na shares edges with 4 Tl, and corners with 4 Na (Na–O–Na 128°) and 4 Ta. Through its 8 O, Tl shares edges with 8 Na and 2 Ta, and corners with 8 Tl and 4 Ta. Through its 4 O, Ta shares edges with 2 Tl, and corners with 8 Na and 4 Tl.", "No moments survive from a start with parallel spins.", "The band gap is indirect, from the zone-boundary point k = (0.5, 0.5, 0.5) to the zone-boundary point k = (0.5, 0, 0.5). The least direct gap lies at the zone-boundary point k = (0.5, 0, 0.5). Here k is in the reciprocal axes of the conventional cell."]}, "run_times": {"relaxation_and_ground_state": ["The learned potential PET-MAD, first guess at the structure, which DFT may not use (8 atoms): 13 s on 4 vCPUs (AMD EPYC).", "Our DFT code, r²SCAN single point, 3 runs (8 atoms): from 6 s (75 k-points) to 11 s (7×7×7 k-mesh) on 4 vCPUs (Intel Xeon), summing to 25 s.", "Our DFT code, r²SCAN relaxation (8 atoms, 75 k-points, 5 steps): 10 s on 4 vCPUs (Intel Xeon).", "Our DFT code, r²SCAN single point with band energies, 2 runs (8 atoms, 75 k-points): 11 s (bands at 41 k-points) and 12 s (bands at 58 k-points) on 4 vCPUs (Intel Xeon).", "Our DFT code, r²SCAN+SOC single point with band energies (8 atoms, 75 k-points, bands at 11 k-points): 14 s on 4 vCPUs (Intel Xeon).", "Our DFT code, r²SCAN+SOC single point with band energies (8 atoms, 75 k-points, with a search for the band edges over many further k-points): 10 s on 16 vCPUs (Intel Xeon).", "Together these used 8.3 vCPU-minutes."]}}